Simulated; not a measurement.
{"material": "amorphous Be₀.₈Ti₀.₂O₁.₂ on InGaAs₂", "family": "amorphous insulators on silicon, germanium and other cubic channels", "design": {"channel": "InGaAs2", "host": "Be", "guest": "Ti", "share": 0.2, "nitrogen": 0}, "what": "one periodic stack of amorphous Be₀.₈Ti₀.₂O₁.₂ and InGaAs₂(001), with two interfaces", "formula": "Be68Ga24In24Ti17As40O114", "method": "A stack is periodic, with two abrupt interfaces on InGaAs₂(001), and has no native oxide, interlayer, hydrogen or fixed charge. Both of the channel's faces end in Ga and In. The insulator has just enough extra anions to take the electrons of the faces' cut bonds. The channel is an unstrained, ordered cell of eight atoms, and not a random alloy. The insulator was melted and quenched between the faces by the learned potential PET-MAD, with every mass set to 25 u, under restraints that keep the channel whole, its back bonds free of anions, the anions apart and the film unpolarised. Then r²SCAN relaxed it for up to about eight steps at one k-point, with the channel's inner planes held, and lined up the two sides by the potentials at their atoms. The insulator's edges are medians over 6 cells of the glass alone, which PET-MAD quenched and r²SCAN relaxed. They are from PBE0 with 1/ε∞ of exact exchange, in one snapshot of PET-MAD's zero-point and 300 K vibrations. The channel's edges are HSE06's at r²SCAN's lattice, with the valence edge raised as spin–orbit coupling raises r²SCAN's. The code is our DFT code, but for the channel's lattice and spin–orbit shift and the glass's ε∞, which are VASP's.", "check_against_measurements": {"summary": "This method failed its check, against internal photoemission from one group on 12 channels and photoemission from seven groups on silicon. Between channels, a change in the insulator's conduction edge over the channel's valence edge was 0.68 eV off (root mean square), where 0.5 was allowed and predicting no change gives 0.70. A change of insulator was 0.69 eV off for electrons, against 0.64, and 0.87 for holes, against 0.92. Without silica, both were about twice as far off as predicting no change. Against internal photoemission, the conduction edges of insulators other than silica lay 0.5 eV too low on silicon, on average, and 0.5 eV too high on germanium. Barriers for holes were 0.7 eV too high on average, and Al₂O₃'s and HfO₂'s on silicon 0.9 to 2.3 eV too high. Nine of the alloy channels weren't compared, SiGe among them. The channel's gap, which the barrier for electrons subtracts, is unchecked, as are the density, the permittivity and the bonds.", "properties": {}}, "caveats": ["The potential feels no long-range field, and it sets where the ions near the interface end up, and so the interface's dipole. Melting eight pairs again in r²SCAN moved their mean barriers by up to 0.7 eV, and the standard errors leave that out.", "A stack has a gap if r²SCAN gives it over 0.3 eV at its one k-point. The others are averaged in, and the mean is unsound if they are the majority.", "By our own rule, a cell is partly crystallised if its cations' strongest Bragg peak is over half a perfect crystal's. Glassy ones have 0.15 to 0.4 of it, and some lie between.", "The hybrid's gaps of these glasses can miss those of real films by about 2 eV either way. Silica's is 9.9 eV against a measured 8.9 (Afanas'ev and Stesmans, 2000)."], "this_stack": {"electron_barrier_ev": 2.299, "hole_barrier_ev": 3.307, "r2scan_gap_at_one_k_point_ev": 1.485}, "mean_of_all_stacks": {"electron_barrier_ev": 2.353, "hole_barrier_ev": 3.252, "percent_with_a_gap": 100.0}, "partly_crystallised": false, "strongest_bragg_peak_of_the_cations": 0.159, "mean_atom_of_the_channel_faces": {"bonds_to_insulator_anions": 2.125, "bonds_to_insulator_cations": 0.312, "bonds_along_the_face": 0.0, "share_with_under_four_bonds": 0.0}, "largest_force_left_ev_angstrom": 0.06, "quench_ps": 14.4, "structure_from_learned_potential": {"lattice_angstrom": [[11.782, 0.0, 0.0], [0.0, 11.782, 0.0], [0.0, 0.0, 31.386]], "sites_fractional": [["Ga", 0.0169, 0.0201, 0.4769], ["In", 0.2277, 0.2298, 0.4571], ["Ga", 0.9915, 0.4902, 0.469], ["In", 0.2743, 0.7601, 0.4636], ["Ga", 0.4816, 0.9778, 0.4639], ["In", 0.7666, 0.2775, 0.4746], ["Ga", 0.5372, 0.5338, 0.4726], ["In", 0.7279, 0.7511, 0.4707], ["As", 0.107, 0.3777, 0.4191], ["As", 0.3871, 0.121, 0.4195], ["As", 0.1105, 0.8763, 0.4269], ["As", 0.3926, 0.6192, 0.4185], ["As", 0.6153, 0.3749, 0.4248], ["As", 0.8895, 0.1325, 0.4276], ["As", 0.6135, 0.8724, 0.4177], ["As", 0.8915, 0.6387, 0.4252], ["Ga", 0.9955, 0.2477, 0.374], ["In", 0.2442, 0.9953, 0.3757], ["Ga", 0.0031, 0.7531, 0.3764], ["In", 0.2513, 0.5018, 0.3739], ["Ga", 0.5046, 0.2516, 0.3756], ["In", 0.7562, 0.0053, 0.3769], ["Ga", 0.4979, 0.746, 0.3722], ["In", 0.7549, 0.5043, 0.3787], ["As", 0.1151, 0.125, 0.3284], ["As", 0.385, 0.375, 0.3284], ["As", 0.1151, 0.625, 0.3284], ["As", 0.385, 0.875, 0.3284], ["As", 0.6151, 0.125, 0.3284], ["As", 0.885, 0.375, 0.3284], ["As", 0.6151, 0.625, 0.3284], ["As", 0.885, 0.875, 0.3284], ["Ga", 0.0, 0.0, 0.2815], ["In", 0.25, 0.25, 0.2815], ["Ga", 0.0, 0.5, 0.2815], ["In", 0.25, 0.75, 0.2815], ["Ga", 0.5, 0.0, 0.2815], ["In", 0.75, 0.25, 0.2815], ["Ga", 0.5, 0.5, 0.2815], ["In", 0.75, 0.75, 0.2815], ["As", 0.1151, 0.375, 0.2346], ["As", 0.385, 0.125, 0.2346], ["As", 0.1151, 0.875, 0.2346], ["As", 0.385, 0.625, 0.2346], ["As", 0.6151, 0.375, 0.2346], ["As", 0.885, 0.125, 0.2346], ["As", 0.6151, 0.875, 0.2346], ["As", 0.885, 0.625, 0.2346], ["Ga", 0.0, 0.25, 0.1877], ["In", 0.25, 0.0, 0.1877], ["Ga", 0.0, 0.75, 0.1877], ["In", 0.25, 0.5, 0.1877], ["Ga", 0.5, 0.25, 0.1877], ["In", 0.75, 0.0, 0.1877], ["Ga", 0.5, 0.75, 0.1877], ["In", 0.75, 0.5, 0.1877], ["As", 0.1151, 0.125, 0.1408], ["As", 0.385, 0.375, 0.1408], ["As", 0.1151, 0.625, 0.1408], ["As", 0.385, 0.875, 0.1408], ["As", 0.6151, 0.125, 0.1408], ["As", 0.885, 0.375, 0.1408], ["As", 0.6151, 0.625, 0.1408], ["As", 0.885, 0.875, 0.1408], ["Ga", 0.9949, 0.0022, 0.0902], ["In", 0.2466, 0.2507, 0.0949], ["Ga", 0.9913, 0.5119, 0.0947], ["In", 0.2396, 0.7584, 0.0936], ["Ga", 0.4968, 0.0042, 0.0962], ["In", 0.7501, 0.249, 0.0919], ["Ga", 0.5093, 0.4927, 0.0956], ["In", 0.7527, 0.7505, 0.0911], ["As", 0.118, 0.3949, 0.0554], ["As", 0.3703, 0.1117, 0.0508], ["As", 0.1109, 0.8756, 0.0401], ["As", 0.3865, 0.6231, 0.0555], ["As", 0.6117, 0.3701, 0.0434], ["As", 0.8801, 0.1279, 0.0403], ["As", 0.622, 0.8961, 0.0491], ["As", 0.8765, 0.6213, 0.0387], ["Ga", 0.004, 0.2805, 0.0083], ["In", 0.2591, 0.9868, 0.9919], ["Ga", 0.0034, 0.7423, 0.9922], ["In", 0.2877, 0.478, 0.0086], ["Ga", 0.4775, 0.2386, 0.0043], ["In", 0.7109, 0.0382, 0.9895], ["Ga", 0.4862, 0.7678, 0.0177], ["In", 0.758, 0.4665, 0.9899], ["Ti", 0.036, 0.4135, 0.662], ["Ti", 0.78, 0.5361, 0.532], ["O", 0.9723, 0.8285, 0.9434], ["Be", 0.462, 0.7685, 0.524], ["Be", 0.6711, 0.7388, 0.5616], ["Be", 0.4146, 0.0523, 0.6578], ["Be", 0.9404, 0.1398, 0.8822], ["O", 0.3159, 0.8014, 0.729], ["O", 0.6754, 0.4443, 0.847], ["Be", 0.2723, 0.5753, 0.8519], ["Ti", 0.4067, 0.2889, 0.7623], ["O", 0.7558, 0.1809, 0.5331], ["O", 0.2345, 0.5982, 0.6936], ["O", 0.4437, 0.5408, 0.5871], ["Be", 0.0166, 0.2967, 0.5926], ["Be", 0.9558, 0.4987, 0.7925], ["O", 0.5519, 0.957, 0.9237], ["O", 0.0254, 0.6082, 0.7956], ["O", 0.0426, 0.0613, 0.7909], ["Be", 0.0848, 0.8263, 0.6053], ["Ti", 0.253, 0.8412, 0.8402], ["Ti", 0.9907, 0.7074, 0.684], ["Be", 0.7379, 0.4836, 0.8921], ["O", 0.6113, 0.825, 0.6919], ["Be", 0.3416, 0.9237, 0.7117], ["Ti", 0.3001, 0.1197, 0.8987], ["O", 0.6782, 0.9411, 0.8522], ["O", 0.9771, 0.8316, 0.8051], ["Be", 0.5905, 0.4857, 0.8145], ["Be", 0.3237, 0.6707, 0.7141], ["O", 0.5737, 0.0368, 0.5049], ["O", 0.5894, 0.8116, 0.5312], ["O", 0.358, 0.3249, 0.983], ["O", 0.3978, 0.8656, 0.4913], ["O", 0.5537, 0.3803, 0.6274], ["Be", 0.1035, 0.525, 0.9409], ["O", 0.69, 0.6385, 0.7388], ["Be", 0.1927, 0.8634, 0.7423], ["Be", 0.8198, 0.6086, 0.7453], ["Be", 0.0602, 0.7474, 0.9157], ["O", 0.631, 0.2138, 0.8487], ["O", 0.0392, 0.9276, 0.6385], ["Be", 0.798, 0.3813, 0.7497], ["O", 0.6649, 0.6365, 0.6576], ["O", 0.9249, 0.2382, 0.5681], ["Be", 0.636, 0.5761, 0.6986], ["Be", 0.2166, 0.1159, 0.7045], ["Be", 0.9078, 0.721, 0.5555], ["O", 0.0916, 0.6542, 0.9528], ["Be", 0.965, 0.9548, 0.7904], ["Be", 0.3955, 0.7476, 0.7661], ["O", 0.1058, 0.2504, 0.6238], ["O", 0.0183, 0.2701, 0.7536], ["O", 0.0783, 0.1284, 0.6959], ["Ti", 0.5957, 0.2295, 0.6187], ["O", 0.1984, 0.8683, 0.583], ["Be", 0.4956, 0.0829, 0.9335], ["O", 0.0057, 0.2433, 0.905], ["Be", 0.5038, 0.1971, 0.8492], ["Be", 0.9258, 0.9298, 0.5665], ["Be", 0.1961, 0.569, 0.5229], ["O", 0.6621, 0.0415, 0.7151], ["O", 0.7787, 0.7065, 0.8168], ["O", 0.9083, 0.589, 0.5617], ["O", 0.1708, 0.4938, 0.8523], ["Ti", 0.7663, 0.8763, 0.8153], ["O", 0.4559, 0.6406, 0.5071], ["O", 0.7919, 0.2949, 0.7863], ["Be", 0.7955, 0.2807, 0.5749], ["O", 0.2016, 0.4507, 0.953], ["O", 0.2095, 0.699, 0.5212], ["Ti", 0.4743, 0.6919, 0.8504], ["O", 0.1124, 0.8559, 0.8803], ["O", 0.1481, 0.2382, 0.8298], ["O", 0.986, 0.5498, 0.6773], ["O", 0.8611, 0.1514, 0.7274], ["Be", 0.0103, 0.5079, 0.5621], ["O", 0.8728, 0.7643, 0.6521], ["Be", 0.6063, 0.6369, 0.9344], ["O", 0.3022, 0.1451, 0.6644], ["Be", 0.284, 0.3669, 0.5428], ["Be", 0.1121, 0.1871, 0.9321], ["O", 0.4032, 0.7934, 0.8108], ["O", 0.8727, 0.177, 0.8428], ["O", 0.751, 0.2567, 0.6256], ["O", 0.5438, 0.4811, 0.703], ["Ti", 0.0854, 0.3659, 0.8624], ["O", 0.5153, 0.4389, 0.5228], ["O", 0.3651, 0.0615, 0.9479], ["O", 0.2384, 0.0973, 0.5783], ["Ti", 0.1864, 0.1151, 0.8034], ["Be", 0.7527, 0.7216, 0.6401], ["O", 0.5492, 0.7092, 0.9691], ["O", 0.1572, 0.0528, 0.9287], ["O", 0.8238, 0.5881, 0.8868], ["O", 0.2442, 0.1997, 0.7495], ["O", 0.7668, 0.9622, 0.9336], ["O", 0.0099, 0.4646, 0.9109], ["Ti", 0.0465, 0.9711, 0.6923], ["O", 0.3837, 0.8465, 0.9811], ["Be", 0.5982, 0.3674, 0.7286], ["Be", 0.9479, 0.5694, 0.8905], ["O", 0.3779, 0.9603, 0.6217], ["O", 0.2945, 0.4859, 0.5239], ["O", 0.7917, 0.7388, 0.5327], ["Be", 0.3283, 0.4761, 0.6141], ["O", 0.2597, 0.0377, 0.8483], ["O", 0.2302, 0.2552, 0.9094], ["O", 0.8057, 0.3601, 0.8989], ["Be", 0.3906, 0.658, 0.6041], ["O", 0.934, 0.0189, 0.5286], ["O", 0.9593, 0.0168, 0.8951], ["O", 0.2026, 0.894, 0.7912], ["O", 0.0256, 0.4281, 0.6002], ["O", 0.4158, 0.2305, 0.8134], ["O", 0.4198, 0.6335, 0.7449], ["Be", 0.1995, 0.6403, 0.6482], ["O", 0.155, 0.38, 0.6997], ["O", 0.736, 0.4025, 0.5611], ["Be", 0.1, 0.6179, 0.8363], ["Be", 0.9716, 0.2087, 0.7082], ["Be", 0.6678, 0.6884, 0.7912], ["O", 0.2656, 0.5983, 0.6102], ["O", 0.1293, 0.2371, 0.9773], ["O", 0.7247, 0.3574, 0.7093], ["O", 0.3703, 0.8115, 0.8887], ["O", 0.5388, 0.418, 0.7754], ["O", 0.3012, 0.3537, 0.5913], ["Be", 0.413, 0.8376, 0.6123], ["Be", 0.2561, 0.7737, 0.5579], ["Be", 0.4561, 0.5051, 0.746], ["O", 0.5742, 0.7191, 0.8954], ["O", 0.4499, 0.9866, 0.7025], ["Be", 0.5947, 0.9407, 0.5376], ["Be", 0.8149, 0.7004, 0.8635], ["Ti", 0.7502, 0.2982, 0.8467], ["O", 0.2162, 0.6891, 0.8352], ["Ti", 0.2491, 0.2193, 0.617], ["Be", 0.975, 0.7203, 0.7778], ["O", 0.6567, 0.5982, 0.5667], ["O", 0.1479, 0.0919, 0.4929], ["Be", 0.1413, 0.2891, 0.7366], ["O", 0.0998, 0.7217, 0.6401], ["O", 0.6689, 0.5237, 0.9363], ["O", 0.0206, 0.6724, 0.8738], ["O", 0.6815, 0.7984, 0.6086], ["Be", 0.6625, 0.7707, 0.7307], ["Be", 0.2673, 0.9735, 0.595], ["O", 0.8438, 0.9571, 0.6041], ["O", 0.4541, 0.1465, 0.8897], ["Be", 0.4804, 0.4344, 0.6639], ["O", 0.6433, 0.006, 0.5752], ["Ti", 0.9071, 0.1832, 0.7832], ["O", 0.9263, 0.3125, 0.6755], ["O", 0.3952, 0.5709, 0.8633], ["O", 0.6553, 0.8232, 0.7751], ["O", 0.5592, 0.2132, 0.5659], ["O", 0.076, 0.5125, 0.5189], ["O", 0.5716, 0.6192, 0.813], ["Be", 0.9212, 0.3515, 0.9242], ["Be", 0.2072, 0.1392, 0.5332], ["Be", 0.2364, 0.3175, 0.9559], ["O", 0.3546, 0.4375, 0.6611], ["Be", 0.0779, 0.9707, 0.9042], ["O", 0.3417, 0.4239, 0.7439], ["Be", 0.4119, 0.5384, 0.5351], ["O", 0.8635, 0.4258, 0.4949], ["Be", 0.5703, 0.133, 0.7044], ["Be", 0.5769, 0.9449, 0.7054], ["O", 0.9045, 0.7031, 0.7364], ["Be", 0.2716, 0.4626, 0.6998], ["O", 0.2225, 0.9823, 0.7138], ["Be", 0.8834, 0.9119, 0.9142], ["O", 0.9864, 0.8139, 0.5687], ["O", 0.898, 0.3579, 0.9747], ["Be", 0.6315, 0.1156, 0.5429], ["O", 0.5719, 0.1465, 0.9697], ["Be", 0.7194, 0.9263, 0.5992], ["Be", 0.7919, 0.3069, 0.6707], ["O", 0.3866, 0.7686, 0.5691], ["Ti", 0.5804, 0.463, 0.5747], ["O", 0.5249, 0.2463, 0.7263], ["O", 0.8885, 0.9618, 0.6935], ["Be", 0.9906, 0.8053, 0.8546], ["O", 0.0769, 0.8255, 0.7192], ["O", 0.8393, 0.992, 0.7797], ["O", 0.249, 0.2586, 0.5211], ["O", 0.8611, 0.8257, 0.8725], ["Be", 0.8789, 0.1328, 0.5446], ["Be", 0.8955, 0.9067, 0.6457], ["O", 0.8573, 0.4921, 0.7601], ["O", 0.9793, 0.4045, 0.8272], ["Be", 0.6706, 0.9548, 0.9005], ["Ti", 0.4723, 0.8248, 0.9309], ["Be", 0.7976, 0.0326, 0.7252], ["Be", 0.578, 0.7448, 0.6529], ["O", 0.6886, 0.5776, 0.4828], ["O", 0.451, 0.7361, 0.6403], ["O", 0.5283, 0.1323, 0.6551]]}, "structure_after_r2scan": {"lattice_angstrom": [[11.782, 0.0, 0.0], [0.0, 11.782, 0.0], [0.0, 0.0, 31.386]], "sites_fractional": [["Ga", 0.0169, 0.0189, 0.4772], ["In", 0.227, 0.2297, 0.4584], ["Ga", 0.993, 0.4911, 0.4697], ["In", 0.2753, 0.7607, 0.4642], ["Ga", 0.4815, 0.9779, 0.4646], ["In", 0.7672, 0.2794, 0.4744], ["Ga", 0.5353, 0.538, 0.4721], ["In", 0.7333, 0.7521, 0.4698], ["As", 0.1067, 0.3766, 0.4197], ["As", 0.3876, 0.1233, 0.4206], ["As", 0.1102, 0.8752, 0.4273], ["As", 0.3927, 0.6213, 0.418], ["As", 0.6136, 0.3749, 0.4254], ["As", 0.8907, 0.1341, 0.428], ["As", 0.6135, 0.8726, 0.4182], ["As", 0.8942, 0.6386, 0.425], ["Ga", 0.996, 0.2477, 0.374], ["In", 0.2453, 0.9965, 0.3764], ["Ga", 0.0041, 0.7536, 0.3757], ["In", 0.2508, 0.5007, 0.3744], ["Ga", 0.5047, 0.2521, 0.3754], ["In", 0.7564, 0.0063, 0.3774], ["Ga", 0.499, 0.7474, 0.3721], ["In", 0.7542, 0.5031, 0.3791], ["As", 0.1151, 0.125, 0.3284], ["As", 0.385, 0.375, 0.3284], ["As", 0.1151, 0.625, 0.3284], ["As", 0.385, 0.875, 0.3284], ["As", 0.6151, 0.125, 0.3284], ["As", 0.885, 0.375, 0.3284], ["As", 0.6151, 0.625, 0.3284], ["As", 0.885, 0.875, 0.3284], ["Ga", 0.0, 0.0, 0.2815], ["In", 0.25, 0.25, 0.2815], ["Ga", 0.0, 0.5, 0.2815], ["In", 0.25, 0.75, 0.2815], ["Ga", 0.5, 0.0, 0.2815], ["In", 0.75, 0.25, 0.2815], ["Ga", 0.5, 0.5, 0.2815], ["In", 0.75, 0.75, 0.2815], ["As", 0.1151, 0.375, 0.2346], ["As", 0.385, 0.125, 0.2346], ["As", 0.1151, 0.875, 0.2346], ["As", 0.385, 0.625, 0.2346], ["As", 0.6151, 0.375, 0.2346], ["As", 0.885, 0.125, 0.2346], ["As", 0.6151, 0.875, 0.2346], ["As", 0.885, 0.625, 0.2346], ["Ga", 0.0, 0.25, 0.1877], ["In", 0.25, 0.0, 0.1877], ["Ga", 0.0, 0.75, 0.1877], ["In", 0.25, 0.5, 0.1877], ["Ga", 0.5, 0.25, 0.1877], ["In", 0.75, 0.0, 0.1877], ["Ga", 0.5, 0.75, 0.1877], ["In", 0.75, 0.5, 0.1877], ["As", 0.1151, 0.125, 0.1408], ["As", 0.385, 0.375, 0.1408], ["As", 0.1151, 0.625, 0.1408], ["As", 0.385, 0.875, 0.1408], ["As", 0.6151, 0.125, 0.1408], ["As", 0.885, 0.375, 0.1408], ["As", 0.6151, 0.625, 0.1408], ["As", 0.885, 0.875, 0.1408], ["Ga", 0.9944, 0.0014, 0.09], ["In", 0.2473, 0.2499, 0.0952], ["Ga", 0.9911, 0.5112, 0.0947], ["In", 0.239, 0.7582, 0.0936], ["Ga", 0.4978, 0.0031, 0.0961], ["In", 0.7508, 0.2475, 0.0914], ["Ga", 0.5089, 0.4924, 0.0954], ["In", 0.7525, 0.7495, 0.0911], ["As", 0.1196, 0.3949, 0.0555], ["As", 0.3698, 0.1097, 0.0511], ["As", 0.1086, 0.873, 0.0399], ["As", 0.3846, 0.6209, 0.0554], ["As", 0.609, 0.3672, 0.0432], ["As", 0.8804, 0.1249, 0.0397], ["As", 0.6215, 0.8939, 0.0487], ["As", 0.8742, 0.617, 0.0388], ["Ga", 0.0058, 0.2787, 0.0089], ["In", 0.2588, 0.9843, 0.9929], ["Ga", 0.0009, 0.7368, 0.9928], ["In", 0.2892, 0.4746, 0.0078], ["Ga", 0.4761, 0.234, 0.0036], ["In", 0.7095, 0.0335, 0.9889], ["Ga", 0.4854, 0.7652, 0.0181], ["In", 0.7571, 0.4618, 0.9902], ["Ti", 0.0366, 0.4097, 0.6623], ["Ti", 0.7794, 0.5376, 0.5311], ["O", 0.9679, 0.8194, 0.9435], ["Be", 0.463, 0.7694, 0.5244], ["Be", 0.6723, 0.7395, 0.5615], ["Be", 0.4194, 0.0531, 0.658], ["Be", 0.9399, 0.1314, 0.8835], ["O", 0.3206, 0.8017, 0.7296], ["O", 0.6714, 0.4348, 0.8485], ["Be", 0.27, 0.5657, 0.8516], ["Ti", 0.4053, 0.2857, 0.7627], ["O", 0.7554, 0.1816, 0.5332], ["O", 0.2363, 0.6006, 0.6941], ["O", 0.4455, 0.5416, 0.5872], ["Be", 0.0175, 0.2957, 0.592], ["Be", 0.9578, 0.4825, 0.7925], ["O", 0.5466, 0.9513, 0.9241], ["O", 0.0246, 0.5925, 0.7977], ["O", 0.0367, 0.0505, 0.7899], ["Be", 0.0861, 0.827, 0.6058], ["Ti", 0.252, 0.8337, 0.8411], ["Ti", 0.9938, 0.7068, 0.6847], ["Be", 0.7352, 0.4765, 0.8929], ["O", 0.616, 0.8243, 0.6925], ["Be", 0.3479, 0.9243, 0.7123], ["Ti", 0.297, 0.1162, 0.8985], ["O", 0.6713, 0.9345, 0.8528], ["O", 0.9921, 0.8187, 0.8058], ["Be", 0.59, 0.4774, 0.8148], ["Be", 0.3289, 0.6716, 0.7134], ["O", 0.5741, 0.0376, 0.5054], ["O", 0.5899, 0.8128, 0.5319], ["O", 0.3573, 0.3214, 0.982], ["O", 0.3975, 0.8662, 0.4922], ["O", 0.5566, 0.3799, 0.6269], ["Be", 0.1006, 0.5176, 0.9412], ["O", 0.6937, 0.6337, 0.7388], ["Be", 0.1969, 0.8656, 0.7425], ["Be", 0.8237, 0.6036, 0.7466], ["Be", 0.0574, 0.7391, 0.9169], ["O", 0.63, 0.2028, 0.8496], ["O", 0.041, 0.9289, 0.639], ["Be", 0.7954, 0.3752, 0.7503], ["O", 0.6674, 0.6355, 0.6577], ["O", 0.9261, 0.2393, 0.5667], ["Be", 0.6399, 0.5723, 0.6982], ["Be", 0.2226, 0.1164, 0.7047], ["Be", 0.9095, 0.7211, 0.555], ["O", 0.088, 0.6463, 0.9539], ["Be", 0.962, 0.9389, 0.7895], ["Be", 0.4004, 0.7451, 0.7658], ["O", 0.1051, 0.2472, 0.6233], ["O", 0.0324, 0.2783, 0.753], ["O", 0.0845, 0.1292, 0.697], ["Ti", 0.5991, 0.2289, 0.6184], ["O", 0.2003, 0.8682, 0.5838], ["Be", 0.492, 0.0783, 0.9338], ["O", 0.003, 0.2351, 0.9065], ["Be", 0.502, 0.1941, 0.8499], ["Be", 0.9261, 0.9299, 0.567], ["Be", 0.1972, 0.5687, 0.5233], ["O", 0.6679, 0.0427, 0.7169], ["O", 0.7778, 0.6979, 0.8154], ["O", 0.9089, 0.5894, 0.5609], ["O", 0.1703, 0.4815, 0.8523], ["Ti", 0.7548, 0.8652, 0.8153], ["O", 0.456, 0.6421, 0.508], ["O", 0.7934, 0.2946, 0.7888], ["Be", 0.7965, 0.2812, 0.5739], ["O", 0.2007, 0.4459, 0.9528], ["O", 0.2105, 0.6988, 0.5218], ["Ti", 0.4717, 0.6829, 0.8504], ["O", 0.112, 0.848, 0.8819], ["O", 0.14, 0.2176, 0.8303], ["O", 0.9899, 0.5477, 0.6772], ["O", 0.8766, 0.1468, 0.7367], ["Be", 0.0096, 0.5071, 0.5624], ["O", 0.8741, 0.7657, 0.6541], ["Be", 0.6042, 0.6325, 0.9347], ["O", 0.3059, 0.1464, 0.6643], ["Be", 0.2823, 0.3675, 0.5439], ["Be", 0.1101, 0.1809, 0.9331], ["O", 0.3999, 0.7848, 0.8115], ["O", 0.8743, 0.1695, 0.8438], ["O", 0.7546, 0.2566, 0.625], ["O", 0.5486, 0.4772, 0.7028], ["Ti", 0.0891, 0.3506, 0.8634], ["O", 0.5162, 0.4401, 0.5223], ["O", 0.3619, 0.0611, 0.9484], ["O", 0.2412, 0.0958, 0.5786], ["Ti", 0.1832, 0.0942, 0.8023], ["Be", 0.7549, 0.7224, 0.6407], ["O", 0.5473, 0.7063, 0.9691], ["O", 0.1554, 0.0489, 0.9289], ["O", 0.8228, 0.5797, 0.8857], ["O", 0.2498, 0.1985, 0.7496], ["O", 0.763, 0.9526, 0.9333], ["O", 0.0088, 0.4557, 0.9104], ["Ti", 0.0487, 0.9738, 0.6927], ["O", 0.3818, 0.8429, 0.9812], ["Be", 0.5977, 0.3617, 0.7286], ["Be", 0.9464, 0.5611, 0.8911], ["O", 0.3805, 0.9599, 0.6227], ["O", 0.2958, 0.4855, 0.5247], ["O", 0.793, 0.7411, 0.5327], ["Be", 0.3314, 0.4784, 0.6141], ["O", 0.2584, 0.0288, 0.8499], ["O", 0.2241, 0.2526, 0.9084], ["O", 0.8037, 0.3528, 0.9002], ["Be", 0.3925, 0.6585, 0.6042], ["O", 0.9336, 0.0184, 0.5291], ["O", 0.9579, 0.0086, 0.8963], ["O", 0.208, 0.9006, 0.7916], ["O", 0.0235, 0.4268, 0.6008], ["O", 0.4168, 0.2325, 0.8145], ["O", 0.4258, 0.6322, 0.7437], ["Be", 0.2016, 0.6411, 0.6485], ["O", 0.1619, 0.3796, 0.6971], ["O", 0.736, 0.4026, 0.5605], ["Be", 0.0985, 0.608, 0.8379], ["Be", 0.9788, 0.2075, 0.7116], ["Be", 0.6651, 0.6781, 0.7907], ["O", 0.2671, 0.6, 0.6103], ["O", 0.1303, 0.2321, 0.9779], ["O", 0.7248, 0.3463, 0.7099], ["O", 0.3641, 0.8057, 0.8888], ["O", 0.5416, 0.4142, 0.7749], ["O", 0.3011, 0.3549, 0.5925], ["Be", 0.4151, 0.8373, 0.613], ["Be", 0.2574, 0.7734, 0.5584], ["Be", 0.4594, 0.502, 0.7452], ["O", 0.5698, 0.7132, 0.8954], ["O", 0.4564, 0.9877, 0.7031], ["Be", 0.5957, 0.9413, 0.5379], ["Be", 0.816, 0.6916, 0.862], ["Ti", 0.7469, 0.2906, 0.8483], ["O", 0.2136, 0.6806, 0.8356], ["Ti", 0.2496, 0.219, 0.6169], ["Be", 0.9806, 0.7074, 0.7799], ["O", 0.658, 0.5985, 0.5667], ["O", 0.1478, 0.0904, 0.4936], ["Be", 0.1537, 0.2921, 0.7355], ["O", 0.1016, 0.7223, 0.6408], ["O", 0.6678, 0.52, 0.9366], ["O", 0.0201, 0.6637, 0.875], ["O", 0.6834, 0.7983, 0.609], ["Be", 0.6592, 0.7652, 0.7316], ["Be", 0.2699, 0.9732, 0.5956], ["O", 0.8448, 0.9573, 0.6049], ["O", 0.4511, 0.1426, 0.8901], ["Be", 0.4852, 0.4344, 0.6633], ["O", 0.645, 0.0065, 0.5755], ["Ti", 0.9263, 0.2042, 0.7886], ["O", 0.928, 0.3066, 0.6777], ["O", 0.3926, 0.562, 0.8636], ["O", 0.6404, 0.8109, 0.7765], ["O", 0.5587, 0.2133, 0.566], ["O", 0.0778, 0.5105, 0.5198], ["O", 0.5708, 0.6099, 0.8138], ["Be", 0.9202, 0.3452, 0.9249], ["Be", 0.2052, 0.1382, 0.534], ["Be", 0.2348, 0.3132, 0.9556], ["O", 0.3603, 0.4432, 0.661], ["Be", 0.0774, 0.9641, 0.905], ["O", 0.3439, 0.4231, 0.7437], ["Be", 0.4134, 0.5388, 0.5354], ["O", 0.8638, 0.427, 0.495], ["Be", 0.5731, 0.131, 0.7053], ["Be", 0.584, 0.9451, 0.706], ["O", 0.9129, 0.6948, 0.7378], ["Be", 0.2755, 0.4649, 0.6991], ["O", 0.2293, 0.9834, 0.7146], ["Be", 0.8799, 0.9029, 0.914], ["O", 0.987, 0.8139, 0.5696], ["O", 0.8988, 0.3551, 0.9753], ["Be", 0.6321, 0.116, 0.5427], ["O", 0.5704, 0.1412, 0.9694], ["Be", 0.7206, 0.9267, 0.5997], ["Be", 0.7949, 0.302, 0.6708], ["O", 0.3878, 0.7692, 0.57], ["Ti", 0.582, 0.4623, 0.5737], ["O", 0.5232, 0.242, 0.727], ["O", 0.8918, 0.9673, 0.6936], ["Be", 0.9924, 0.7975, 0.855], ["O", 0.0808, 0.8289, 0.7191], ["O", 0.8342, 0.959, 0.7776], ["O", 0.2434, 0.2596, 0.5229], ["O", 0.8603, 0.818, 0.8709], ["Be", 0.8788, 0.1331, 0.5437], ["Be", 0.8983, 0.9092, 0.6465], ["O", 0.8581, 0.4847, 0.7603], ["O", 0.9811, 0.3807, 0.8256], ["Be", 0.6654, 0.9465, 0.901], ["Ti", 0.468, 0.8189, 0.9311], ["Be", 0.804, 0.0297, 0.7299], ["Be", 0.5806, 0.7441, 0.6531], ["O", 0.6878, 0.5805, 0.4829], ["O", 0.4529, 0.7356, 0.6411], ["O", 0.5331, 0.1323, 0.6555]]}, "definitions": "The barrier for holes is the channel's valence edge less the insulator's, and that for electrons is the insulator's conduction edge less the channel's. By our own rule, the glass's valence edge passes over one filled level for every 20 anions, which in oxides usually puts it 0.2 to 0.7 eV under the highest, and with nitrogen can put it further. Its conduction edge passes over up to as many empty levels that are spread over fewer than ten atoms.", "run_times": ["r²SCAN and HSE06 on the channel's crystal in our DFT code (8 atoms): 279 s on 16 vCPUs (AMD EPYC).", "melt, quench and vibrations of the glass with PET-MAD, 6 runs (132 atoms): 2,782 to 10,249 s each on 4 vCPUs (AMD EPYC).", "r²SCAN relaxation of the glass in our DFT code, 6 runs (132 atoms): 163 to 365 s each on 16 vCPUs (AMD EPYC, Intel Xeon).", "levels of the glass in our DFT code, once with HSE06 and twice with dielectric-dependent PBE0, 6 runs (132 atoms): 193 to 381 s each on 16 vCPUs (AMD EPYC).", "melt and quench of the insulator on the channel with PET-MAD, 10 runs (287 atoms): 1,102 to 2,551 s each on 16 vCPUs (AMD EPYC, Intel Xeon).", "r²SCAN relaxation of the stack in our DFT code, 10 runs (287 atoms): 243 to 424 s each on 16 vCPUs (AMD EPYC, Intel Xeon)."]}